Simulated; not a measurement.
{"formula": "Ba3OsO6", "space_group": "P-1", "property": "Mössbauer parameters", "of": {"nucleus": "189Os"}, "method": {"name": "r²SCAN", "program": "dft", "known_error": "These runs use the DFT code's usual PAW data, as the ground state did."}, "notes": ["The parameters are for atoms at rest. Velocities are for the γ ray of 36.2 keV. The coupling is eQVzz, for the ground level's tabulated quadrupole moment Q of +860 mb (Stone, IAEA, INDC(NDS)-0833, 2021).", "The hyperfine field rests on the calculated magnetic order, leaves out its orbital and dipolar parts, which can be as large, and isn't given as a value. It has hardly been tested at this nucleus, and may be several times off.", "The isomer shift is against a source of ¹⁸⁹Ir, from the density at the nucleus by a straight line that is fitted to the measured shifts of 5 sites. So few sites, none of them in an alloy, make the known error itself unsure, and three of them are complex ions, which we calculated in salts of our own choice. We haven't compared this nucleus's calculated couplings with measured ones.", "Spin–orbit coupling is left out, which can move the gradients at and beside Os. In our tests it moved some heavy elements' by next to nothing, and Bi's in Bi₂Se₃ by over half.", "The gradients are those of the magnetic state, whose order, uneven filling of the orbitals or slight distortion can give a site a gradient or an asymmetry that the structure's symmetry forbids.", "The gradient at Os depends on how its open d shell is filled, which spin–orbit coupling, left out here, can change. In our tests on four salts of Fe with nearly degenerate d orbitals, the splittings were mostly 1.6 to 3 times too large.", "The remaining notes are on the crystal's structure and ground state.", "Without a U, r²SCAN can turn an insulating oxide or halide with moments into a metal.", "The magnetic orders were compared without spin–orbit coupling, which is strong on Os, and can change which is lowest.", "r²SCAN can give a metal moments that are too large, or that the real one lacks, and can choose the wrong order."], "structure": {"cell": {"a": 5.993, "b": 6.099, "c": 6.275, "alpha": 118.33, "beta": 90.52, "gamma": 119.06}, "sites": [["Ba", "1a", 0, 0, 0], ["Ba", "2i", 0.2459, 0.4902, 0.727], ["Os", "1f", 0.5, 0, 0.5], ["O", "2i", 0.2211, 0.0027, 0.3549], ["O", "2i", 0.2542, 0.5619, 0.3346], ["O", "2i", 0.3832, 0.0629, 0.7933]], "relaxed_in": "r²SCAN", "starting_structure": "a calculated one, made by putting other elements into a structure from the Materials Project or the Crystallography Open Database and relaxing it with the learned potential PET-OMat"}, "values": {"sites": {"Os": {"isomer_shift_mm_per_s": -1.03, "quadrupole_coupling_mm_per_s": -12.29, "Vzz_1e21_V_per_m2": -17.3, "asymmetry": 0.08, "Vzz_axis": "towards a neighbouring O", "contact_hyperfine_field_T": null}}}, "ground_state": {"method": "r²SCAN", "program": "dft", "energy_above_hull_meV_per_atom": 26, "magnetic_order": "antiferromagnetic"}, "notes_on_the_results": {"notes": ["At Os the calculation gives a contact hyperfine field of size 68.4 T.", "By Löwdin's projections in the DFT code, Os's d orbitals hold 5.57 electrons, and dxy + dx²−y² − (dxz + dyz)/2 − dz² is −0.39, with z along the axis of Vzz. These counts move charge from anions to cations, so they compare only between sites with like neighbours, and to about 0.03 electron. A positive imbalance makes Vzz more positive, but uneven p orbitals, which aren't counted, often outweigh it.", "The remaining notes are on the crystal's structure and ground state.", "The crystal's relaxation began in space group C2/m with 10 atoms in the primitive cell, and didn't keep that symmetry."]}, "run_times": {"this_property": ["r²SCAN single point with electric field gradients (20 atoms, 540 k-points, spin-polarised): 2.4 min on 16 vCPUs (Intel Xeon).", "r²SCAN single point with electric field gradients on a coarser k-mesh as a check (20 atoms, 280 k-points, spin-polarised): 62 s on 16 vCPUs (Intel Xeon).", "r²SCAN single point (20 atoms, 256 k-points, spin-polarised): 3.2 min on 16 vCPUs (Intel Xeon).", "Together these used 1.8 vCPU-hours."]}}